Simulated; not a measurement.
{"material": "amorphous Fe₃₀Co₂₈Ni₂₂Zr₂₀", "nominal_atomic_percent": {"Co": 28.0, "Fe": 30.0, "Ni": 22.0, "Zr": 20.0}, "how_its_cells_were_made": "The learned potential PET-OMat-S 1.0 cooled 4 melts of about 100 atoms (starting temperature 1700 to 1900 K) at 14 to 15 K/ps, with its pressure corrected to DFT's, to 45% of their starting temperature, and then to 300 K in a few ps. VASP, in r²SCAN at one k-point, with collinear spin from a ferromagnetic start, then relaxed each glass's atoms and volume at 0 K. So fast a quench leaves more disorder than a real glass has, and the composition may really crystallise or unmix.", "cell": "Number 3 of 4. One cell's values scatter about the glass's.", "atoms_in_the_cell": {"Co": 28, "Fe": 30, "Ni": 22, "Zr": 20}, "structure": {"method": "A learned potential's quench, relaxed in r²SCAN by VASP.", "cubic_cell_side_angstrom": 11.04, "positions_angstrom": {"Co": [[1.43, 7.61, 8.24], [2.77, 8.02, 4.15], [2.31, 0.32, 0.72], [5.06, 1.71, 0.32], [7.53, 8.33, 1.05], [1.04, 6.76, 10.75], [1.48, 5.43, 7.89], [2.51, 9.04, 6.37], [8.57, 3.21, 0.86], [2.48, 3.54, 3.44], [10.57, 1.79, 8.89], [1.93, 4.45, 5.8], [10.66, 8.59, 9.32], [4.69, 6.73, 3.94], [0.42, 0.66, 2.01], [9.98, 9.44, 1.82], [8.71, 7.09, 2.56], [6.04, 3.13, 5.6], [9.79, 10.61, 8.47], [7.06, 3.17, 10.03], [1.79, 5.12, 1.58], [6.53, 0.58, 6.57], [9.81, 7.62, 0.23], [6.83, 2.07, 1.62], [10.64, 2.26, 0.31], [8.53, 1.23, 10.06], [7.76, 9.76, 2.88], [7.78, 4.9, 6.11]], "Fe": [[3.81, 0.83, 9.63], [4.83, 2.68, 3.06], [2.45, 0.4, 6.06], [8.95, 0.53, 1.28], [3.28, 2.61, 5.36], [5.4, 8.99, 2.44], [4.06, 8.02, 8.04], [5.63, 4.15, 0.67], [4.44, 4.65, 4.8], [2.43, 5.8, 3.81], [5.85, 5.49, 9.56], [4.52, 10.4, 6.9], [4.57, 1.82, 7.29], [3.76, 10.1, 4.36], [6.22, 3.69, 7.85], [3.18, 6.48, 6.33], [9.43, 3.68, 9.73], [10.71, 4.92, 0.59], [7.49, 10.59, 8.53], [9.46, 2.34, 2.8], [9.7, 8.48, 4.2], [9.32, 5.96, 4.66], [5.34, 7.69, 10.74], [1.05, 9.13, 0.45], [2.57, 1.14, 3.3], [8.05, 5.19, 8.47], [0.18, 9.38, 6.92], [10.23, 6.16, 9.35], [3.99, 4.32, 7.22], [4.66, 0.37, 2.33]], "Ni": [[6.07, 1.27, 9.03], [8.88, 9.8, 10.61], [3.99, 9.9, 0.28], [2.65, 9.67, 2.32], [5.13, 9.77, 9.16], [0.23, 4.7, 4.15], [10.9, 11.0, 10.68], [4.22, 4.94, 2.34], [4.53, 3.23, 9.51], [1.5, 1.63, 10.08], [8.99, 3.37, 4.84], [6.62, 8.97, 6.97], [9.53, 4.74, 2.58], [0.52, 3.16, 2.24], [9.64, 0.06, 3.57], [6.03, 6.61, 1.89], [4.69, 8.32, 5.68], [6.15, 10.07, 4.71], [2.95, 8.21, 10.07], [0.83, 4.03, 9.83], [0.11, 0.77, 6.87], [4.77, 1.02, 4.9]], "Zr": [[0.31, 7.12, 2.44], [0.37, 2.11, 4.8], [5.91, 6.28, 6.94], [6.48, 10.58, 0.28], [2.85, 2.9, 0.79], [9.14, 7.44, 7.01], [7.46, 7.97, 9.35], [1.97, 2.63, 7.85], [7.0, 4.59, 3.33], [0.86, 10.02, 4.22], [8.77, 10.34, 5.86], [10.36, 4.38, 7.01], [0.69, 7.05, 5.58], [3.34, 7.32, 1.49], [3.23, 5.52, 9.75], [8.38, 2.12, 7.35], [1.9, 10.34, 8.79], [8.0, 5.67, 0.28], [7.08, 7.69, 4.45], [7.24, 1.3, 3.99]]}}, "density": {"method": "The volume that VASP's r²SCAN gave after the learned potential's quench.", "known_error": "Against 31 measured amorphous metals it was 3% high on average, and its root-mean-square error in a change was 9%.", "g_per_cm3": 7.95}}